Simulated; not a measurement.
{"formula": "Ca3MgO4", "space_group": "P4/mmm", "property": "dielectric response", "method": {"name": "r²SCAN perturbation theory, at 0 K", "program": "dft", "known_error": "In our tests against measurements, in r²SCAN, electronic permittivities of main-group and closed-shell compounds were typically 4% too high (65 crystals)."}, "notes": ["The indices and the reflectance, at normal incidence, hold well below the gap and above the vibrations, and the polarisability is by Clausius and Mossotti's relation. A single permittivity is a mean over directions, and the single index and the reflectance follow from the mean electronic permittivity. The principal indices are listed lowest first, and the birefringence is their spread.", "Tensors have x along a and y in the plane of a and b, and a Born tensor is that of the atom at its site's listed position, with a row for each direction of the field. An element's sites are numbered in the structure's order.", "The listed frequencies are harmonic, at Γ and transverse, with each degenerate set given once, and a negative one is imaginary. Stability away from Γ wasn't calculated.", "The remaining notes are on the crystal's structure and ground state.", "The gap in r²SCAN is typically 20 to 30% too narrow, by our tests."], "caution": "Some of these results are doubtful; see the notes after them.", "values": {"static_permittivity": null, "electronic_permittivity": 3.47, "ionic_permittivity": null, "refractive_index": 1.86, "principal_refractive_indices": [1.857, 1.866, 1.866], "birefringence": 0.009, "reflectance_below_the_gap": 0.091, "electronic_polarisability_Å3_per_formula_unit": 11.1, "static_permittivity_tensor": null, "electronic_permittivity_tensor": [[3.48, 0, 0], [0, 3.48, 0], [0, 0, 3.45]], "born_charges_e": [{"site": "Ca1", "mean": 2.35, "tensor": [[2.38, 0, 0], [0, 2.38, 0], [0, 0, 2.27]]}, {"site": "Ca2", "mean": 2.31, "tensor": [[2.31, 0, 0], [0, 2.31, 0], [0, 0, 2.33]]}, {"site": "Mg", "mean": 2.11}, {"site": "O1", "mean": -2.35, "tensor": [[-2.4, 0, 0], [0, -2.4, 0], [0, 0, -2.25]]}, {"site": "O2", "mean": -2.22, "tensor": [[-2.07, 0, 0], [0, -2.07, 0], [0, 0, -2.53]]}, {"site": "O3", "mean": -2.26, "tensor": [[-2.32, 0, 0], [0, -2.32, 0], [0, 0, -2.13]]}], "infrared_active_frequencies_cm-1": [-102, 160, 229, 231, 273, 333, 359, 370, 418, 611], "permittivity_that_each_adds": null, "other_optical_frequencies_cm-1": [151, 251, 365, 484], "highest_polar_longitudinal_frequency_cm-1": 677}, "structure": {"cell": {"a": 3.323, "c": 9.293}, "sites": [["Ca", "1a", 0, 0, 0], ["Ca", "2h", 0.5, 0.5, 0.2602], ["Mg", "1b", 0, 0, 0.5], ["O", "1c", 0.5, 0.5, 0], ["O", "1d", 0.5, 0.5, 0.5], ["O", "2g", 0, 0, 0.2668]], "relaxed_in": "r²SCAN", "starting_structure": "a calculated one from the Alexandria database"}, "ground_state": {"method": "r²SCAN", "program": "dft", "energy_above_hull_meV_per_atom": 90, "magnetic_order": "none"}, "notes_on_the_results": {"notes": ["The static permittivity is too unsure to count as a result. A vibration at Γ is imaginary, at 102i cm⁻¹, so in r²SCAN the crystal would distort, unless zero-point motion or heat holds it. The ions' response holds only at a minimum. Moving the atoms along the vibration at 102i cm⁻¹ would lower the space group to Amm2 or Pmm2, or further, depending on how its components are combined. From the electrons and the real vibrations alone, the static permittivity would be 9.16 in the plane of a and b and 14.3 along c, with a mean of 10.9. That leaves out a polar vibration that came out imaginary or at zero, so a real crystal's value may be far higher for a field along that vibration's dipole.", "The lowest optical vibration's kinetic energy is 56% O and 44% Mg, and the highest one's 86% O.", "By site, the lowest vibration's kinetic energy is 56% O2 and 44% Mg.", "The structure's symmetry forbids piezoelectricity."]}, "run_times": {"this_property": ["r²SCAN DFPT Γ-point phonons, permittivity and Born charges with their ground state (8 atoms, 100 k-points, further k-points of its own for the field's response): 70 s on 4 vCPUs (Intel Xeon)."]}}